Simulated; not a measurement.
{"property": "core-level binding energies and their shifts (XPS)", "surface": "bare hexagonal La₂O₃(0001)", "species": "C4F6 (hexafluorobutadiene), after a reaction on the surface. It is split into 3 × F (bonded to the surface's La) and C4F3 (bonded to the surface's La and O). Within the adsorbate 3 C–F bonds opened. Within the slab 3 La–O bonds opened and 3 La–O bonds formed.", "structure_from": "r²SCAN+rVV10 in our DFT code relaxed it, after a search with a learned potential. That search was for the whole adsorbate and met this product on the way, so other products may lie lower, and the barrier to it wasn't calculated. In that functional it lies at -5.52 eV from the clean slab and the free adsorbate.", "series": ["Core levels of the products of the adsorption of the fluorocarbons on bare hexagonal La₂O₃(0001), changing the carbon frame", "Core levels of the products of the adsorption of C4F6 on bare oxides, changing the oxide"], "slab": "The slab was cut from the bulk crystal, with 2 layers of five planes, of which the lowest is held. Its back is bare and relaxed. Here its cell has 54 O, 36 La, 6 F and 4 C in all, on 1.20 nm², which makes 0.83 of the added species per nm².", "definition": "A binding energy is the energy that takes one electron out of that atom's core shell, with the other electrons relaxed and the nuclei held, as in the main line of an X-ray photoelectron spectrum (XPS). It counts from the clean face's vacuum level, with the substrate's own lines held where they are on the clean face, as spectra are aligned in practice. A measured spectrum counts from the sample's Fermi level, and so lies several eV lower, so it's the distances between the lines here, the substrate's included, that compare with one. A shift is this line less the other, so that a positive one is a higher binding energy. Its initial-state part is the change in the depth of the shell's Kohn–Sham level without a hole, and its final-state part is the rest, which is negative where the hole is better screened. Satellites, multiplets and vibrations are left out.", "method": "Plane-wave PAW DFT in VASP 6.6.1, in r²SCAN, HSE06 and PBEsol, all on that one structure, with a cutoff of 450 eV, real-space projectors, Gaussian smearing of 0.05 eV, the Γ point, and the Coulomb kernel cut off across the vacuum. The PAW files are O, La, F and C. Each energy is the difference of two self-consistent total energies, with and without the hole (ΔSCF). The hole is spherical and has no spin, and the rest of the core is frozen. The runs have no spin. The electron leaves the slab. Our own classical correction turns the thin slab, with a hole in every cell, into a thick solid with one hole. It treats the hole as a charge in a layered dielectric (after Komsa and Pasquarello, Phys. Rev. Lett. 110, 095505, 2013), whose permittivity is the slab's own answer to a field in r²SCAN. With a hole the bands' fillings are held, with few or no empty bands, so VASP's warnings of too few bands and of their order are expected. The energy is minimised until a step gains under 3 meV, or for at most 16 steps (twice, if those still gain over 30), in PBEsol from the ground state's orbitals, and then in each other functional from the last one's. That aims at the state which grows out of the ground state, though where the hole pulls an empty level down, electrons can drift into it. Charges are Bader's, from critic2, and count the hole's own. They're only a rough guide to a shift, since a hole makes its atom's basin swell, and the border between two atoms of one element moves easily. So a species' gain of Bader electrons overstates what the hole draws from the slab, most of all where its atom is bonded to the surface. A bond here is a distance within about 0.4 Å of the sum of two covalent radii.", "scale": "The calculation gives only differences, so each functional is made to match one measured line of each element, which no shift depends on: F 1s at 694.31 eV in HF gas (as given by Beach, 1985); C 1s at 290.84 eV in CH4 gas (as given by Wang and Chong, 2025); O 1s at 539.9 eV in H2O gas (as given by Ozaki et al., 2016).", "known_errors": "Our lab check was on OH, water and small molecules on oxides, half of them on TiO₂. r²SCAN missed 14 measured shifts between two lines of one element in one sample by 0.30 eV on average, or 11% of their mean size (HSE06 by 0.31 eV and PBEsol by 0.29 eV), and by 1.1 at most, and had the right sign in 14 of the 14 of 0.2 eV or more. It missed 4 distances between lines of unlike elements by 0.34 eV on average, or 0.16% (HSE06 by 0.26 eV and PBEsol by 0.53 eV), and by 0.5 at most. That met our own marks. It had no case like this one, with such a species on this sort of substrate, so these values' errors may be larger. On the molecules by which we chose the PAW files, r²SCAN's shifts differed on average from those of all-electron PySCF, whose whole core relaxes, by 0.03 eV for F (3%; 8 molecules; 0.01 eV in the final-state part alone), 0.05 eV for C (1%; 10 molecules; 0.03 eV in the final-state part alone) and 0.03 eV for O (2%; 8 molecules; 0.05 eV in the final-state part alone). In tests on a few insulators and semiconductors, a line moved by 0.03 eV on average and 0.16 at most with the holes twice as far apart, at the same coverage (21 holes, in PBEsol); by 0.03 eV on average and 0.10 at most with a thicker slab (9 holes, in PBEsol); by 0.01 eV on average and 0.08 at most with a finer k-mesh (15 holes, in PBEsol); by 0.03 eV on average and 0.13 at most with a cutoff of 600 eV and exact projectors (9 holes, in r²SCAN). Between our thin slabs of one compound, the distance of the substrate's own lines from each other varies by up to about 0.4 eV (0.7 in SrTiO₃). No shift of a surface species from a free molecule was checked against measurements, and such a one also has the error of the face's vacuum level. The lines are for this coverage, and include the field of the species in the other cells. In three PBEsol tests outside metals, a quarter of the coverage moved a line by 0.14 to 0.37 eV, or 14 to 27% of the species' change to the vacuum level. A line also depends on its structure: bonds 0.02 Å shorter moved one molecule's Hf 4f by 0.22 eV.", "not_calculated": "La's line, which charge transfer splits in two.", "substrate": {"about": "Its own lines are of a hole on one atom near the clean slab's middle, which is only 5 Å under its outermost atoms, moved by their initial-state shifts to the mean of that element's atoms there.", "doubt": "The energy of the hole in O was slow to settle, so such a line, and the shifts from it, are less sure.", "binding_energy_eV": {"O 1s": {"r²SCAN": 533.14, "HSE06": 533.09, "PBEsol": 533.43}}, "electronic_permittivity_in_the_slab's_middle_in_r²SCAN": 4.3, "change_of_the_vacuum_level_from_the_clean_face's_in_r²SCAN_eV": 0.59}, "lines": [{"line": "F 1s", "atom": "F1", "which_is": "F, bonded to 3 La of the surface", "atoms_like_it_with_itself": 2, "bond_lengths_ang": {"surface La": [2.51, 2.56, 2.62]}, "height_over_the_clean_face's_outermost_heavy_atom_ang": 0.7, "doubt": "Its energy was slow to settle, as La₂O₃'s is without a hole too, and so is a little less sure.", "binding_energy_eV": {"r²SCAN": 688.14, "HSE06": 688.07, "PBEsol": 688.17}, "shifts": [{"from": "free C4F6's F bonded to C (the mean of 4 such atoms, at 694.78 eV in r²SCAN)", "eV": {"r²SCAN": -6.64, "HSE06": -6.76, "PBEsol": -6.59}, "initial-state_part_in_r²SCAN_eV": -4.5, "final-state_part_in_r²SCAN_eV": -2.14}], "in_r²SCAN": {"bader_charge_without_and_with_the_hole_e": [-0.82, -0.04], "species'_gain_of_bader_electrons_with_the_hole": 0.14, "range_of_the_like_atoms'_initial-state_shifts_from_this_one_eV": [0.0, 0.11], "correction_for_the_hole's_images_already_included_eV": 2.95}}, {"line": "F 1s", "atom": "F2", "which_is": "F, bonded to 3 La of the surface", "atoms_like_it_with_itself": 1, "bond_lengths_ang": {"surface La": [2.38, 2.53, 2.65]}, "height_over_the_clean_face's_outermost_heavy_atom_ang": 0.3, "doubt": "Its energy was slow to settle, as La₂O₃'s is without a hole too, and so is a little less sure.", "binding_energy_eV": {"r²SCAN": 688.91, "HSE06": 688.86, "PBEsol": 688.89}, "shifts": [{"from": "free C4F6's F bonded to C (the mean of 4 such atoms, at 694.78 eV in r²SCAN)", "eV": {"r²SCAN": -5.87, "HSE06": -5.97, "PBEsol": -5.86}, "initial-state_part_in_r²SCAN_eV": -3.76, "final-state_part_in_r²SCAN_eV": -2.11}], "in_r²SCAN": {"bader_charge_without_and_with_the_hole_e": [-0.83, -0.04], "species'_gain_of_bader_electrons_with_the_hole": 0.15, "correction_for_the_hole's_images_already_included_eV": 2.89}}, {"line": "C 1s", "atom": "C3", "which_is": "C in C4F3, bonded to C and F, and to O of the surface", "atoms_like_it_with_itself": 1, "bond_lengths_ang": {"C": [1.34], "F": [1.36], "surface O": [1.26]}, "height_over_the_clean_face's_outermost_heavy_atom_ang": 2.1, "doubt": "Its energy was slow to settle, as La₂O₃'s is without a hole too, and so is a little less sure.", "binding_energy_eV": {"r²SCAN": 293.82, "HSE06": 294.09, "PBEsol": 293.61}, "shifts": [{"from": "free C4F6's C bonded to 2 F and C", "eV": {"r²SCAN": -2.27, "HSE06": -2.18, "PBEsol": -2.36}, "initial-state_part_in_r²SCAN_eV": -1.11, "final-state_part_in_r²SCAN_eV": -1.16}], "in_r²SCAN": {"bader_charge_without_and_with_the_hole_e": [1.36, 0.21], "species'_gain_of_bader_electrons_with_the_hole": 0.9, "correction_for_the_hole's_images_already_included_eV": 3.24}}, {"line": "C 1s", "atom": "C4", "which_is": "C in C4F3, bonded to F and C, and to O of the surface", "atoms_like_it_with_itself": 1, "bond_lengths_ang": {"F": [1.33], "C": [1.46], "surface O": [1.21]}, "height_over_the_clean_face's_outermost_heavy_atom_ang": 2.6, "doubt": "Its energy was slow to settle, as La₂O₃'s is without a hole too, and so is a little less sure.", "binding_energy_eV": {"r²SCAN": 294.21, "HSE06": 294.83, "PBEsol": 294.03}, "shifts": [{"from": "free C4F6's C bonded to 2 F and C", "eV": {"r²SCAN": -1.88, "HSE06": -1.44, "PBEsol": -1.93}, "initial-state_part_in_r²SCAN_eV": -0.25, "final-state_part_in_r²SCAN_eV": -1.63}], "in_r²SCAN": {"bader_charge_without_and_with_the_hole_e": [1.6, 0.5], "species'_gain_of_bader_electrons_with_the_hole": 1.12, "correction_for_the_hole's_images_already_included_eV": 3.03}}, {"line": "C 1s", "atom": "C5", "which_is": "C in C4F3, bonded to 2 C, and to La of the surface", "atoms_like_it_with_itself": 1, "bond_lengths_ang": {"C": [1.3, 1.34], "surface La": [3.11]}, "height_over_the_clean_face's_outermost_heavy_atom_ang": 2.5, "doubt": "Its energy was slow to settle, as La₂O₃'s is without a hole too, and so is a little less sure.", "binding_energy_eV": {"r²SCAN": 289.17, "HSE06": 289.31, "PBEsol": 289.21}, "shifts": [{"from": "free C4F6's C bonded to 2 C and F", "eV": {"r²SCAN": -5.0, "HSE06": -5.02, "PBEsol": -4.89}, "initial-state_part_in_r²SCAN_eV": -2.92, "final-state_part_in_r²SCAN_eV": -2.08}], "in_r²SCAN": {"bader_charge_without_and_with_the_hole_e": [0.18, -1.29], "species'_gain_of_bader_electrons_with_the_hole": 0.36, "correction_for_the_hole's_images_already_included_eV": 3.25}}, {"line": "F 1s", "atom": "F6", "which_is": "F in C4F3, bonded to C", "atoms_like_it_with_itself": 2, "bond_lengths_ang": {"C": [1.36]}, "height_over_the_clean_face's_outermost_heavy_atom_ang": 4.0, "doubt": "Its energy was slow to settle, as La₂O₃'s is without a hole too, and so is a little less sure.", "binding_energy_eV": {"r²SCAN": 691.43, "HSE06": 691.5, "PBEsol": 691.41}, "shifts": [{"from": "free C4F6's F bonded to C (the weighted mean of 6 such atoms, at 694.24 eV in r²SCAN, which lie from 693.71 to 694.79)", "eV": {"r²SCAN": -2.82, "HSE06": -2.79, "PBEsol": -2.82}, "initial-state_part_in_r²SCAN_eV": -1.39, "final-state_part_in_r²SCAN_eV": -1.43}], "in_r²SCAN": {"bader_charge_without_and_with_the_hole_e": [-0.65, 0.05], "species'_gain_of_bader_electrons_with_the_hole": 0.28, "range_of_the_like_atoms'_initial-state_shifts_from_this_one_eV": [0.0, 0.21], "correction_for_the_hole's_images_already_included_eV": 3.42}}, {"line": "F 1s", "atom": "F7", "which_is": "F in C4F3, bonded to C", "atoms_like_it_with_itself": 1, "bond_lengths_ang": {"C": [1.33]}, "height_over_the_clean_face's_outermost_heavy_atom_ang": 3.3, "doubt": "Its energy was slow to settle, as La₂O₃'s is without a hole too, and so is a little less sure.", "binding_energy_eV": {"r²SCAN": 692.68, "HSE06": 692.82, "PBEsol": 692.62}, "shifts": [{"from": "free C4F6's F bonded to C (the mean of 4 such atoms, at 694.78 eV in r²SCAN)", "eV": {"r²SCAN": -2.09, "HSE06": -2.01, "PBEsol": -2.14}, "initial-state_part_in_r²SCAN_eV": -0.71, "final-state_part_in_r²SCAN_eV": -1.38}], "in_r²SCAN": {"bader_charge_without_and_with_the_hole_e": [-0.65, 0.06], "species'_gain_of_bader_electrons_with_the_hole": 0.3, "correction_for_the_hole's_images_already_included_eV": 3.33}}, {"line": "C 1s", "atom": "C8", "which_is": "C in C4F3, bonded to 2 C and F", "atoms_like_it_with_itself": 1, "bond_lengths_ang": {"C": [1.3, 1.46], "F": [1.36]}, "height_over_the_clean_face's_outermost_heavy_atom_ang": 3.0, "doubt": "Its energy was slow to settle, as La₂O₃'s is without a hole too, and so is a little less sure.", "binding_energy_eV": {"r²SCAN": 292.3, "HSE06": 292.51, "PBEsol": 292.24}, "shifts": [{"from": "free C4F6's C bonded to 2 C and F", "eV": {"r²SCAN": -1.86, "HSE06": -1.82, "PBEsol": -1.86}, "initial-state_part_in_r²SCAN_eV": -0.36, "final-state_part_in_r²SCAN_eV": -1.5}], "in_r²SCAN": {"bader_charge_without_and_with_the_hole_e": [0.49, -0.5], "species'_gain_of_bader_electrons_with_the_hole": 0.33, "correction_for_the_hole's_images_already_included_eV": 3.25}}, {"line": "O 1s", "atom": "O9", "which_is": "surface O bonded to 2 La, and to C of the species", "atoms_like_it_with_itself": 1, "bond_lengths_ang": {"La": [2.56, 2.71], "species C": [1.26]}, "height_over_the_clean_face's_outermost_heavy_atom_ang": 1.2, "doubt": "Its energy was slow to settle, as La₂O₃'s is without a hole too, and so is a little less sure.", "binding_energy_eV": {"r²SCAN": 536.73, "HSE06": 536.71, "PBEsol": 536.71}, "shifts": [{"from": "the substrate's own line", "eV": {"r²SCAN": 3.59, "HSE06": 3.62, "PBEsol": 3.29}, "initial-state_part_in_r²SCAN_eV": 2.31, "final-state_part_in_r²SCAN_eV": 1.28}], "in_r²SCAN": {"bader_charge_without_and_with_the_hole_e": [-1.28, -0.75], "correction_for_the_hole's_images_already_included_eV": 3.13}}, {"line": "O 1s", "atom": "O10", "which_is": "surface O bonded to 2 La, and to C of the species", "atoms_like_it_with_itself": 1, "bond_lengths_ang": {"La": [2.69, 3.07], "species C": [1.21]}, "height_over_the_clean_face's_outermost_heavy_atom_ang": 1.6, "doubt": "Its energy was slow to settle, as La₂O₃'s is without a hole too, and so is a little less sure.", "binding_energy_eV": {"r²SCAN": 537.75, "HSE06": 537.86, "PBEsol": 537.74}, "shifts": [{"from": "the substrate's own line", "eV": {"r²SCAN": 4.61, "HSE06": 4.77, "PBEsol": 4.32}, "initial-state_part_in_r²SCAN_eV": 3.2, "final-state_part_in_r²SCAN_eV": 1.41}], "in_r²SCAN": {"bader_charge_without_and_with_the_hole_e": [-1.23, -0.73], "correction_for_the_hole's_images_already_included_eV": 3.16}}, {"line": "O 1s", "atom": "O11", "which_is": "surface O bonded to 4 La", "atoms_like_it_with_itself": 3, "bond_lengths_ang": {"La": [2.33, 2.34, 2.35, 2.59]}, "height_over_the_clean_face's_outermost_heavy_atom_ang": -0.9, "doubt": "Its energy was slow to settle, as La₂O₃'s is without a hole too, and so is a little less sure.", "binding_energy_eV": {"r²SCAN": 533.22, "HSE06": 533.2, "PBEsol": 533.49}, "shifts": [{"from": "the substrate's own line", "eV": {"r²SCAN": 0.08, "HSE06": 0.11, "PBEsol": 0.06}, "initial-state_part_in_r²SCAN_eV": -0.11, "final-state_part_in_r²SCAN_eV": 0.19}], "in_r²SCAN": {"bader_charge_without_and_with_the_hole_e": [-1.36, -0.84], "range_of_the_like_atoms'_initial-state_shifts_from_this_one_eV": [-0.05, 0.06], "correction_for_the_hole's_images_already_included_eV": 2.77}}], "agreement_of_the_functionals": {"shifts_whose_sign_they_agree_on": 10, "shifts_whose_sign_they_disagree_on": 0, "other_shifts_within_0.1_eV_of_zero_in_one_or_more": 1, "their_mean_span": "0.19 eV, or 6% of the shifts' mean size"}, "clean_face's_top_atoms'_binding_energies_in_r²SCAN_eV": ["O bonded to 3 La, 0.0 Å deep: 533.11", "O bonded to 6 La, 2.1 Å deep: 532.89"], "structure": {"about": "In Å, with z along the outward normal. The atoms with lines are numbered, and the rest of the species and the slab's nearest atoms follow.", "cell_ang": [[11.786, 0.0, 0.0], [-5.893, 10.207, 0.0], [0.0, 0.0, 25.0]], "atoms": ["F1 0.00 0.00 0.00", "F2 0.04 -4.83 -0.31", "C3 1.89 -1.05 1.49", "C4 -1.04 -3.25 1.90", "C5 1.09 -2.07 1.81", "F6 0.73 -3.86 3.32", "F7 -1.69 -4.14 2.64", "C8 0.33 -3.00 2.34", "O9 2.68 -0.87 0.53", "O10 -1.61 -2.74 0.96", "O11 0.20 2.19 -1.60", "F 2.10 -3.31 -0.18", "F 1.74 0.03 2.30", "La 0.24 4.51 -1.49", "La 2.12 0.92 -1.22", "La -1.86 1.11 -1.27", "La -1.84 -5.91 -1.30", "La 4.21 -2.45 -1.05", "La 0.05 -2.31 -1.11", "La 2.27 -5.72 -1.11", "La 0.30 2.12 -4.19", "O -1.57 5.45 -0.59", "O 2.20 -3.71 -2.87", "O 0.76 -0.65 -2.55", "O -1.95 -1.21 -1.59", "O -3.47 -6.83 -2.87", "O 3.75 -6.79 -2.68", "O -1.55 -3.79 -2.70", "La -3.85 -2.46 -1.13", "O 0.19 -6.90 -2.71", "O 3.99 -0.40 -2.50", "O 2.14 5.48 -0.66", "O -1.84 -8.13 -0.66", "O -5.67 -1.31 -0.36"]}, "run_times": ["the ground state of a slab in VASP, in PBEsol and then r²SCAN and then HSE06, with its answer to a field (100 atoms): 5,091 s on 16 vCPUs (Intel Xeon).", "a core hole of a slab in VASP, in PBEsol and then r²SCAN and then HSE06, 11 runs (100 atoms): 1,771 to 3,729 s each on 16 vCPUs (AMD EPYC, Intel Xeon)."]}